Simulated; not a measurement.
{"material": "amorphous Y₀.₈Si₀.₂O₁.₆ on monolayer WSe₂", "family": "amorphous insulators on monolayer channels", "design": {"channel": "WSe2", "host": "Y", "guest": "Si", "share": 0.2, "nitrogen": 0}, "what": "one periodic stack of amorphous Y₀.₈Si₀.₂O₁.₆ and monolayer WSe₂, with two interfaces", "formula": "W12Y36H8O76Se24Si9", "method": "A stack is periodic, with one perfect trigonal prismatic sheet of 12 formula units between the two faces of a film of the insulator. The film was melted and quenched alone by the learned potential PET-MAD, with every mass set to 25 u, and four hydrogens on each face, which extra anions balance (two H₂O in an oxide). Restraints kept it within 21 Å, the anions apart, and each hydrogen on an anion near its face. That potential, with D3's dispersion, laid the sheet on the film and set the stack's height. Then r²SCAN+rVV10 relaxed its atoms for up to about eight steps at Γ, and r²SCAN at one other k-point lined up the sheet and the film's middle by the potentials at their atoms. The insulator's edges are medians over 6 cells of the glass alone, which PET-MAD quenched and r²SCAN relaxed. They are from PBE0 with 1/ε∞ of exact exchange, in one snapshot of PET-MAD's zero-point and 300 K vibrations. The sheet is cut from the 2H crystal, as r²SCAN+rVV10 relaxes that. Its edges are the free sheet's in HSE06, each moved as spin–orbit coupling moves r²SCAN's. The code is our DFT code, but for the crystal, the spin–orbit shifts and the glass's ε∞, which are VASP's.", "check_against_measurements": {"summary": "This method failed its check, against 20 barriers for holes by photoemission on MoS₂ and WS₂ of one or more layers. A change of insulator was 1.31 eV off (root mean square), where 0.5 was allowed and predicting no change gives 1.28. The values were 1.0 eV off, and the worst, one each of TiO₂ and ZnO, 2.5 eV. Three changes of channel on silica were 0.95 eV off, against 0.57. Six conduction edges by internal photoemission were from 0.4 eV too low to 1.4 eV too high. These figures are from before hydrogen was tethered to the anions in the melt. The channel's gap, which the barrier for electrons subtracts, is unchecked, as are the density, the permittivity and the bonds.", "properties": {}}, "caveats": ["The barriers rest on the dipoles of the film's faces, which the potential and the assumed amount of hydrogen set, and the standard errors leave that out. The potential feels no long-range field, and nothing keeps a film unpolarised. So a stack's barriers are for the film's middle, between faces whose own can differ by 2 eV. An insulator that is grown on a sheet may meet it quite differently, and its screening of the sheet's gap isn't included.", "A stack has a gap if r²SCAN gives it over 0.3 eV at its one k-point. The others are averaged in, and the mean is unsound if they are the majority.", "By our own rule, a cell is partly crystallised if its cations' strongest Bragg peak is over half a perfect crystal's. Glassy ones have 0.15 to 0.4 of it, and some lie between.", "The hybrid's gaps of these glasses can miss those of real films by about 2 eV either way. Silica's is 9.9 eV against a measured 8.9 (Afanas'ev and Stesmans, 2000).", "The quick quench leaves defects in some films, such as molecules of water, or silicon with under four anions."], "this_stack": {"electron_barrier_ev": 3.139, "hole_barrier_ev": 1.37, "r2scan_gap_at_one_k_point_ev": 1.641}, "mean_of_all_stacks": {"electron_barrier_ev": 2.664, "hole_barrier_ev": 1.844, "percent_with_a_gap": 100.0}, "partly_crystallised": false, "strongest_bragg_peak_of_the_cations": 0.22, "closest_pair_across_without_hydrogen": {"atoms": "Se–O", "angstrom": 3.17}, "hydrogens_on_no_anion": 0, "oxygens_with_two_or_more_hydrogens": 0, "silicons_with_under_four_anions": 0, "quench_ps": 14.1, "structure_from_learned_potential": {"lattice_angstrom": [[11.424, 0.0, 0.0], [-5.712, 9.894, 0.0], [0.0, 0.0, 26.278]], "sites_fractional": [["W", 0.1611, 0.6936, 0.0523], ["Se", 0.8257, 0.3599, 0.9903], ["Se", 0.8263, 0.3605, 0.1157], ["W", 0.327, 0.0259, 0.0522], ["Se", 0.994, 0.6923, 0.9887], ["Se", 0.994, 0.6939, 0.1155], ["W", 0.1617, 0.1937, 0.0521], ["Se", 0.8278, 0.8605, 0.9882], ["Se", 0.827, 0.8597, 0.1148], ["W", 0.3278, 0.5274, 0.0521], ["Se", 0.9939, 0.1951, 0.99], ["Se", 0.9937, 0.193, 0.1152], ["W", 0.4934, 0.8592, 0.0519], ["Se", 0.1608, 0.5273, 0.989], ["Se", 0.1616, 0.5275, 0.1158], ["W", 0.4939, 0.3607, 0.0519], ["Se", 0.1615, 0.0267, 0.9888], ["Se", 0.1601, 0.0262, 0.1152], ["W", 0.6601, 0.6944, 0.0511], ["Se", 0.3276, 0.3602, 0.9887], ["Se", 0.3277, 0.3606, 0.1154], ["W", 0.8264, 0.0259, 0.052], ["Se", 0.4931, 0.6931, 0.9881], ["Se", 0.4947, 0.6937, 0.1154], ["W", 0.6593, 0.1924, 0.0525], ["Se", 0.3272, 0.8597, 0.9887], ["Se", 0.3277, 0.86, 0.1156], ["W", 0.8273, 0.5281, 0.0524], ["Se", 0.4939, 0.1929, 0.9889], ["Se", 0.4933, 0.1936, 0.1152], ["W", 0.994, 0.8596, 0.0517], ["Se", 0.661, 0.5268, 0.9885], ["Se", 0.6604, 0.5293, 0.1144], ["W", 0.9946, 0.3618, 0.0528], ["Se", 0.6602, 0.0266, 0.9889], ["Se", 0.6604, 0.0261, 0.1151], ["O", 0.2953, 0.8152, 0.3717], ["O", 0.5521, 0.6958, 0.6177], ["O", 0.117, 0.2633, 0.5834], ["Y", 0.6315, 0.1411, 0.7852], ["Y", 0.3858, 0.7617, 0.7644], ["Y", 0.8965, 0.4909, 0.4643], ["Y", 0.9712, 0.4412, 0.3286], ["O", 0.2443, 0.0855, 0.5243], ["Y", 0.3983, 0.0223, 0.5469], ["Y", 0.9791, 0.2155, 0.837], ["O", 0.7045, 0.108, 0.7062], ["O", 0.2882, 0.348, 0.3721], ["Y", 0.1512, 0.4051, 0.647], ["Y", 0.4803, 0.8501, 0.4206], ["O", 0.8333, 0.8145, 0.7799], ["Y", 0.5845, 0.3775, 0.5312], ["O", 0.9313, 0.6363, 0.6459], ["O", 0.0772, 0.9806, 0.6118], ["O", 0.4919, 0.4115, 0.7775], ["O", 0.8185, 0.7908, 0.2974], ["Si", 0.616, 0.3838, 0.7929], ["O", 0.9491, 0.2313, 0.3395], ["Y", 0.8168, 0.9812, 0.7443], ["Y", 0.2473, 0.1829, 0.618], ["O", 0.697, 0.5882, 0.7033], ["O", 0.4505, 0.2276, 0.5964], ["O", 0.0559, 0.6995, 0.4868], ["Si", 0.2694, 0.1735, 0.4732], ["O", 0.008, 0.0653, 0.8818], ["O", 0.413, 0.3177, 0.4746], ["Y", 0.0207, 0.9241, 0.8255], ["O", 0.6519, 0.938, 0.4761], ["O", 0.3452, 0.1785, 0.6971], ["Y", 0.4713, 0.3314, 0.3895], ["O", 0.6116, 0.5062, 0.607], ["O", 0.804, 0.5171, 0.5371], ["Y", 0.7143, 0.9236, 0.3146], ["O", 0.2428, 0.0731, 0.7993], ["O", 0.8762, 0.3312, 0.5244], ["Y", 0.0396, 0.858, 0.5402], ["Si", 0.8991, 0.8241, 0.351], ["Y", 0.3373, 0.4901, 0.4608], ["O", 0.13, 0.375, 0.7817], ["O", 0.8869, 0.9536, 0.3738], ["Si", 0.4838, 0.534, 0.6031], ["Y", 0.8959, 0.4605, 0.5945], ["Y", 0.9714, 0.5666, 0.8459], ["O", 0.8305, 0.8319, 0.5621], ["O", 0.8033, 0.6874, 0.3861], ["O", 0.1851, 0.6235, 0.8106], ["O", 0.754, 0.532, 0.8046], ["O", 0.7034, 0.7181, 0.472], ["Si", 0.217, 0.6522, 0.3673], ["O", 0.4328, 0.9662, 0.7832], ["Y", 0.166, 0.7296, 0.6505], ["Y", 0.1614, 0.8646, 0.4218], ["O", 0.5508, 0.775, 0.3549], ["Y", 0.7071, 0.1089, 0.5292], ["O", 0.532, 0.628, 0.2573], ["O", 0.2128, 0.8357, 0.5783], ["O", 0.1669, 0.2333, 0.4648], ["O", 0.1517, 0.4887, 0.4855], ["O", 0.6605, 0.4197, 0.2137], ["Y", 0.579, 0.8973, 0.6529], ["Y", 0.0954, 0.1673, 0.384], ["O", 0.369, 0.4318, 0.6421], ["O", 0.0244, 0.0983, 0.7797], ["Y", 0.589, 0.7686, 0.5322], ["O", 0.649, 0.3209, 0.741], ["Y", 0.8491, 0.9439, 0.4622], ["O", 0.7939, 0.9071, 0.665], ["O", 0.5855, 0.8098, 0.7351], ["O", 0.7082, 0.3019, 0.6388], ["Si", 0.8373, 0.1902, 0.3874], ["O", 0.5395, 0.4437, 0.3217], ["O", 0.4502, 0.521, 0.5429], ["Y", 0.6234, 0.6466, 0.7709], ["Si", 0.1185, 0.5079, 0.7663], ["O", 0.9338, 0.325, 0.6599], ["O", 0.0289, 0.9287, 0.4648], ["O", 0.103, 0.8001, 0.7248], ["O", 0.5759, 0.1878, 0.5107], ["O", 0.4151, 0.6995, 0.4871], ["Si", 0.775, 0.2125, 0.6585], ["Y", 0.5535, 0.3481, 0.6709], ["O", 0.2742, 0.1104, 0.4172], ["O", 0.0243, 0.7613, 0.8598], ["O", 0.4541, 0.6472, 0.814], ["O", 0.3749, 0.8613, 0.6838], ["O", 0.7547, 0.1033, 0.6141], ["O", 0.8361, 0.3308, 0.3975], ["O", 0.0541, 0.8676, 0.3528], ["Y", 0.2285, 0.6897, 0.5201], ["Y", 0.0362, 0.284, 0.5112], ["Y", 0.7787, 0.7156, 0.6323], ["Y", 0.2281, 0.2457, 0.7509], ["O", 0.6514, 0.9254, 0.2404], ["Si", 0.6823, 0.6113, 0.4283], ["Y", 0.2976, 0.9834, 0.7298], ["O", 0.5893, 0.2706, 0.8347], ["O", 0.9634, 0.483, 0.7653], ["O", 0.526, 0.9196, 0.5716], ["Y", 0.8939, 0.6208, 0.7306], ["O", 0.5249, 0.5478, 0.4095], ["O", 0.3137, 0.6101, 0.3985], ["O", 0.6943, 0.0596, 0.3738], ["O", 0.0622, 0.5951, 0.3895], ["O", 0.1942, 0.5688, 0.3141], ["O", 0.7848, 0.0971, 0.808], ["O", 0.1276, 0.5593, 0.5989], ["O", 0.8843, 0.0749, 0.5294], ["O", 0.9229, 0.1664, 0.4327], ["Y", 0.9299, 0.0478, 0.6065], ["O", 0.3361, 0.8942, 0.4759], ["O", 0.9585, 0.3781, 0.8797], ["Y", 0.4201, 0.5627, 0.3326], ["O", 0.2016, 0.5731, 0.7128], ["O", 0.8475, 0.4883, 0.2815], ["Y", 0.6912, 0.5681, 0.2708], ["O", 0.6856, 0.4729, 0.4426], ["O", 0.1256, 0.219, 0.6819], ["H", 0.7928, 0.4299, 0.2533], ["H", 0.5759, 0.3422, 0.2048], ["H", 0.5514, 0.7132, 0.2417], ["H", 0.6455, 0.9567, 0.2073], ["H", 0.0031, 0.0548, 0.9182], ["H", 0.3187, 0.0962, 0.8217], ["H", 0.3886, 0.5847, 0.8375], ["H", 0.9233, 0.3569, 0.914]]}, "structure_after_r2scan": {"lattice_angstrom": [[11.424, 0.0, 0.0], [-5.712, 9.894, 0.0], [0.0, 0.0, 26.278]], "sites_fractional": [["W", 0.1794, 0.7884, 0.0337], ["Se", 0.8465, 0.4563, 0.9697], ["Se", 0.8469, 0.4557, 0.0972], ["W", 0.3475, 0.122, 0.0344], ["Se", 0.0129, 0.7885, 0.9705], ["Se", 0.0124, 0.7882, 0.0975], ["W", 0.1812, 0.289, 0.0346], ["Se", 0.844, 0.9552, 0.9711], ["Se", 0.8454, 0.9546, 0.0978], ["W", 0.3462, 0.6217, 0.0335], ["Se", 0.0149, 0.2867, 0.9707], ["Se", 0.0132, 0.2892, 0.0975], ["W", 0.5121, 0.9541, 0.0338], ["Se", 0.1792, 0.6219, 0.9696], ["Se", 0.179, 0.6211, 0.097], ["W", 0.514, 0.4558, 0.0341], ["Se", 0.1823, 0.1234, 0.9713], ["Se", 0.18, 0.1215, 0.098], ["W", 0.6783, 0.7876, 0.034], ["Se", 0.3471, 0.4549, 0.9704], ["Se", 0.3477, 0.4566, 0.0978], ["W", 0.846, 0.1219, 0.0343], ["Se", 0.5125, 0.7881, 0.9699], ["Se", 0.5121, 0.7877, 0.0976], ["W", 0.6797, 0.2889, 0.0336], ["Se", 0.3462, 0.9556, 0.9702], ["Se", 0.3459, 0.9539, 0.0976], ["W", 0.8457, 0.6222, 0.0338], ["Se", 0.5128, 0.2886, 0.9702], ["Se", 0.5142, 0.2891, 0.0976], ["W", 0.0129, 0.9556, 0.0341], ["Se", 0.6792, 0.622, 0.97], ["Se", 0.6803, 0.6226, 0.0979], ["W", 0.0129, 0.4547, 0.0333], ["Se", 0.6788, 0.1212, 0.9706], ["Se", 0.6788, 0.1218, 0.0974], ["O", 0.2939, 0.7964, 0.3791], ["O", 0.5447, 0.6672, 0.6231], ["O", 0.133, 0.2591, 0.5854], ["Y", 0.648, 0.1126, 0.804], ["Y", 0.3841, 0.7269, 0.7722], ["Y", 0.9046, 0.4737, 0.4742], ["Y", 0.9663, 0.4232, 0.3366], ["O", 0.2453, 0.0713, 0.53], ["Y", 0.3973, 0.0052, 0.5516], ["Y", 0.9644, 0.1378, 0.8406], ["O", 0.7375, 0.1056, 0.7246], ["O", 0.2817, 0.3219, 0.3745], ["Y", 0.1647, 0.396, 0.6496], ["Y", 0.4778, 0.8306, 0.4292], ["O", 0.8267, 0.754, 0.7664], ["Y", 0.591, 0.3618, 0.5342], ["O", 0.9338, 0.625, 0.6589], ["O", 0.0569, 0.9638, 0.6156], ["O", 0.4492, 0.3556, 0.7803], ["O", 0.8224, 0.7874, 0.3017], ["Si", 0.5625, 0.3127, 0.7972], ["O", 0.9482, 0.2138, 0.3479], ["Y", 0.7907, 0.9246, 0.7492], ["Y", 0.245, 0.1584, 0.618], ["O", 0.6738, 0.5337, 0.706], ["O", 0.456, 0.2069, 0.6001], ["O", 0.0589, 0.6848, 0.4953], ["Si", 0.2703, 0.1575, 0.4785], ["O", 0.0143, 0.9856, 0.8714], ["O", 0.4156, 0.299, 0.4779], ["Y", 0.0387, 0.874, 0.8018], ["O", 0.6506, 0.921, 0.485], ["O", 0.33, 0.1475, 0.6954], ["Y", 0.4616, 0.3071, 0.3912], ["O", 0.6149, 0.484, 0.6098], ["O", 0.8122, 0.4979, 0.5458], ["Y", 0.7057, 0.9051, 0.3219], ["O", 0.2566, 0.0575, 0.802], ["O", 0.8746, 0.3079, 0.5364], ["Y", 0.0242, 0.8339, 0.5473], ["Si", 0.8949, 0.8098, 0.357], ["Y", 0.3339, 0.4704, 0.4679], ["O", 0.1114, 0.3191, 0.7909], ["O", 0.8767, 0.9327, 0.3823], ["Si", 0.4858, 0.5081, 0.6073], ["Y", 0.899, 0.4438, 0.6058], ["Y", 0.9749, 0.5073, 0.8522], ["O", 0.8085, 0.7799, 0.5653], ["O", 0.793, 0.6629, 0.3857], ["O", 0.1786, 0.5662, 0.8223], ["O", 0.7042, 0.4586, 0.8013], ["O", 0.6973, 0.7043, 0.4714], ["Si", 0.2135, 0.6335, 0.3746], ["O", 0.4556, 0.933, 0.7945], ["Y", 0.163, 0.7323, 0.6597], ["Y", 0.157, 0.8432, 0.4297], ["O", 0.5454, 0.7561, 0.3627], ["Y", 0.7045, 0.087, 0.5398], ["O", 0.5335, 0.6227, 0.2657], ["O", 0.2097, 0.829, 0.5868], ["O", 0.1677, 0.2176, 0.4702], ["O", 0.1455, 0.4723, 0.4947], ["O", 0.7028, 0.4905, 0.2038], ["Y", 0.5658, 0.8622, 0.6559], ["Y", 0.092, 0.1421, 0.3904], ["O", 0.373, 0.4038, 0.6467], ["O", 0.0079, 0.0457, 0.7752], ["Y", 0.5908, 0.7444, 0.5383], ["O", 0.5652, 0.2171, 0.7494], ["Y", 0.8455, 0.9274, 0.4704], ["O", 0.7813, 0.8876, 0.6673], ["O", 0.5707, 0.7576, 0.7381], ["O", 0.729, 0.3039, 0.662], ["Si", 0.8367, 0.1725, 0.3956], ["O", 0.5342, 0.4242, 0.324], ["O", 0.4487, 0.496, 0.5473], ["Y", 0.6015, 0.5891, 0.7733], ["Si", 0.1144, 0.4587, 0.7742], ["O", 0.9391, 0.2828, 0.6568], ["O", 0.0236, 0.909, 0.472], ["O", 0.135, 0.821, 0.7358], ["O", 0.5793, 0.1692, 0.5166], ["O", 0.4127, 0.6783, 0.4938], ["Si", 0.7787, 0.1942, 0.6721], ["Y", 0.543, 0.3191, 0.6746], ["O", 0.2692, 0.089, 0.4231], ["O", 0.97, 0.6696, 0.8261], ["O", 0.4517, 0.6103, 0.8222], ["O", 0.3774, 0.8368, 0.6929], ["O", 0.719, 0.078, 0.6275], ["O", 0.839, 0.3144, 0.4066], ["O", 0.0511, 0.858, 0.3609], ["Y", 0.2319, 0.6766, 0.5298], ["Y", 0.0318, 0.262, 0.5172], ["Y", 0.7774, 0.6965, 0.6407], ["Y", 0.2175, 0.2086, 0.7504], ["O", 0.6438, 0.9184, 0.2476], ["Si", 0.679, 0.591, 0.4312], ["Y", 0.3506, 0.9931, 0.7383], ["O", 0.5472, 0.2176, 0.8449], ["O", 0.9628, 0.4437, 0.7704], ["O", 0.5116, 0.8855, 0.5769], ["Y", 0.873, 0.5826, 0.7444], ["O", 0.5192, 0.5209, 0.4137], ["O", 0.3067, 0.5858, 0.4052], ["O", 0.6924, 0.0437, 0.3814], ["O", 0.0594, 0.5795, 0.3971], ["O", 0.1874, 0.5504, 0.3211], ["O", 0.7642, 0.0106, 0.821], ["O", 0.1298, 0.5543, 0.6104], ["O", 0.8816, 0.0537, 0.5433], ["O", 0.9193, 0.1457, 0.4414], ["Y", 0.9378, 0.0618, 0.6236], ["O", 0.3343, 0.875, 0.4824], ["O", 0.8577, 0.2712, 0.8607], ["Y", 0.415, 0.5432, 0.3387], ["O", 0.2083, 0.5302, 0.7242], ["O", 0.8438, 0.4737, 0.2882], ["Y", 0.6955, 0.5652, 0.2785], ["O", 0.6935, 0.4626, 0.4506], ["O", 0.1186, 0.1977, 0.6812], ["H", 0.8262, 0.4516, 0.2523], ["H", 0.6259, 0.4128, 0.1893], ["H", 0.5497, 0.7054, 0.2491], ["H", 0.6003, 0.9467, 0.2236], ["H", 0.0029, 0.9475, 0.9048], ["H", 0.3206, 0.093, 0.83], ["H", 0.3812, 0.5449, 0.8437], ["H", 0.8053, 0.2419, 0.8919]]}, "definitions": "The barrier for holes is the channel's valence edge less the insulator's, and that for electrons is the insulator's conduction edge less the channel's. By our own rule, the glass's valence edge passes over one filled level for every 20 anions, which in oxides usually puts it 0.2 to 0.7 eV under the highest, and with nitrogen can put it further. Its conduction edge passes over up to as many empty levels that are spread over fewer than ten atoms.", "run_times": ["r²SCAN and HSE06 on the channel in our DFT code, 2 runs (3 to 12 atoms): 24 to 45 s each on 16 vCPUs (AMD EPYC, Intel Xeon).", "melt, quench and vibrations of the glass with PET-MAD, 6 runs (104 atoms): 2,905 to 3,006 s each on 4 vCPUs (AMD EPYC).", "r²SCAN relaxation of the glass in our DFT code, 6 runs (104 atoms): 149 to 583 s each on 16 vCPUs (AMD EPYC, Intel Xeon).", "levels of the glass in our DFT code, once with HSE06 and twice with dielectric-dependent PBE0, 6 runs (104 atoms): 224 to 432 s each on 16 vCPUs (AMD EPYC, Intel Xeon).", "melt and quench of the film with PET-MAD, 16 runs (129 atoms): 1,687 to 2,812 s each on 4 vCPUs (AMD EPYC).", "relaxation of the sheet on the film with PET-MAD and D3, 16 runs (165 atoms): 199 to 352 s each on 4 vCPUs (Intel Xeon).", "r²SCAN+rVV10 relaxation of the stack in our DFT code, 16 runs (165 atoms): 76 to 188 s each on 16 vCPUs (AMD EPYC)."]}